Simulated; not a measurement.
{"formula": "FeF3", "space_group": "Pm-3m", "property": "band gap and magnetic moments under pressure", "method": {"name": "r²SCAN+U (U = 2.5 eV on Fe), from cells of slightly less and more volume with the shape and atoms relaxed, at 0 K", "program": "dft", "known_error": "In our tests of r²SCAN on nine mostly stiff crystals without moments, the gap's dE/d ln V was on average 1.0 eV from the measured one and its dE/dP 7 meV per GPa, though a soft crystal's error per GPa can be many times that, and those tests say nothing of a magnet's slopes."}, "notes": ["The remaining notes are on the crystal's structure and ground state.", "In our tests on five chlorides and bromides, the gap in r²SCAN with a U was up to 1.5 eV too narrow. We have tested no fluoride, whose gap may be several eV too narrow.", "r²SCAN+U can choose the wrong magnetic order, or give one to a crystal that really has none."], "caution": "Some of these results are doubtful; see the notes after them.", "values": {"gap_slope_with_pressure_meV_per_GPa": null, "gap_slope_with_log_volume_eV": null, "least_direct_gap_slope_with_log_volume_eV": null, "log_moment_slope_with_log_volume": 0.07, "hydrostatic_bulk_modulus_GPa": 115}, "measured": ["Measured on FeF3 (R-3c): bulk modulus 12 GPa (powder, high-pressure energy-dispersive X-ray diffraction).", "Measured on FeF3 (R-3c): bulk modulus 14 GPa (time-of-flight neutron powder diffraction to 8.28 GPa)."], "structure": {"cell": {"a": 3.855}, "sites": [["Fe", "1a", 0, 0, 0], ["F", "3d", 0.5, 0, 0]], "relaxed_in": "r²SCAN+U (U = 2.5 eV on Fe)", "starting_structure": "a calculated one from the Materials Cloud three-dimensional crystals database, as copied in the data set Massive Atomic Diversity"}, "ground_state": {"method": "r²SCAN+U", "program": "dft", "energy_above_hull_meV_per_atom": 9, "band_gap_eV": 4.29, "magnetic_order": "antiferromagnetic"}, "notes_on_the_results": {"notes": ["With 2% less and more volume (steps of 0.02 in ln V), and the shape and atoms relaxed, in the same magnetic order, the pressure changes by +2.40 and −2.19 GPa, which is a bulk modulus of 115 GPa.", "The r²SCAN+U gap changes by +16 meV when squeezed and by −25 meV when stretched. Those make no single slope. The squeezed side alone gives a dE/d ln V of −0.80 eV and the stretched side −1.24, and neither counts as a result.", "The least direct gap changes by +16 meV when squeezed and by −25 meV when stretched. Those make no single slope. The squeezed side alone gives a dE/d ln V of −0.80 eV and the stretched side −1.24, and neither counts as a result.", "The integral of the spin density's size, which is 1.14 μB per atom, changes by −0.14% when squeezed and by +0.13% when stretched, so d ln m/d ln V is 0.07.", "The remaining notes are on the crystal's structure and ground state.", "The crystal lies 9 meV per atom above another structure of this formula, a measured one (COD 1000476) in space group R-3c."]}, "run_times": {"this_property": ["r²SCAN+U relaxation in a fixed cell, 3 runs (8 atoms, 7×7×7 k-mesh, spin-polarised, 1 step): 8 s each on 4 vCPUs (AMD EPYC), summing to 24 s.", "r²SCAN+U single point with band energies, 3 runs (8 atoms, 7×7×7 k-mesh, bands at 21 k-points, spin-polarised): 8 s each on 4 vCPUs (AMD EPYC), summing to 24 s.", "Together these used 3.2 vCPU-minutes."]}}